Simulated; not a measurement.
{"formula": "ZnPtO3", "space_group": "R-3", "property": "Seebeck coefficient against doping and temperature", "of": {"carriers": "electrons"}, "method": {"name": "Boltzmann equation at a constant relaxation time, on r²SCAN's bands with spin–orbit coupling", "program": "The DFT code and BoltzTraP2 26.3.1", "known_error": "In our only tests with gaps over 1 eV in r²SCAN, on three oxides and TiCoSb, whose gaps reach 2.2 eV, it fell short of all 14 measured coefficients, typically by a third."}, "notes": ["BoltzTraP2 interpolated the bands from 257 k-points that symmetry leaves distinct, and misses further points near the edges by about 1 meV.", "Each mass is that of one parabolic band with as many electrons and the same conductivity or Seebeck coefficient.", "The values without an axis are for grains of all orientations side by side.", "While one sign of carrier conducts, the coefficient depends on how the relaxation time changes with energy, and not on its length. The second set of values has scattering in proportion to the density of states, which in doped crystals missed measurements by more, nearly always falling short, and sometimes had the wrong sign.", "Doping only moves the Fermi level in the static crystal's bands, which is crude at 10²¹ per cm³. Phonon drag and polarons are left out, and whether the crystal can be so doped or so heated isn't calculated.", "The remaining notes are on the crystal's structure and ground state.", "The gap of an oxide of Zn, Cd, In or tetravalent Sn in r²SCAN is often half the real one."], "caution": "Some of these results are doubtful; see the notes after them.", "structure": {"cell": {"a": 5.228, "c": 13.752}, "sites": [["Zn", "6c", 0, 0, 0.1297], ["Pt", "6c", 0, 0, 0.3409], ["O", "18f", 0.0128, 0.3125, 0.2524]], "relaxed_in": "r²SCAN", "starting_structure": "a calculated one from the Alexandria database"}, "values": {"net_doping_per_cm3": [1e+18, 1e+19, 1e+20, 1e+21], "seebeck_coefficient_microvolt_per_K": {"300 K": [-677, -478, -282, -103], "600 K": [-748, -550, -352, -160], "900 K": [-784, -586, -388, -191]}, "seebeck_coefficient_with_scattering_by_density_of_states_microvolt_per_K": {"300 K": [-636, -439, -246, -75], "600 K": [-714, -515, -318, -129], "900 K": [-754, -555, -357, -163]}, "seebeck_coefficient_by_axis_microvolt_per_K": {"a": {"300 K": [-679, -481, -285, -108], "600 K": [-757, -559, -361, -170], "900 K": [-794, -595, -397, -201]}, "c": {"300 K": [-673, -475, -278, -95], "600 K": [-736, -538, -340, -144], "900 K": [-768, -570, -372, -174]}}, "conductivity_over_relaxation_time_1e18_per_ohm_m_s": {"300 K": [0.021, 0.21, 2.0, 19], "600 K": [0.018, 0.18, 1.8, 17], "900 K": [0.015, 0.15, 1.5, 14]}, "conductivity_over_relaxation_time_by_axis_1e18_per_ohm_m_s": {"a": {"300 K": [0.018, 0.18, 1.8, 17], "600 K": [0.016, 0.16, 1.6, 15], "900 K": [0.014, 0.14, 1.4, 14]}, "c": {"300 K": [0.026, 0.26, 2.6, 23], "600 K": [0.022, 0.22, 2.1, 19], "900 K": [0.017, 0.17, 1.7, 15]}}, "fermi_level_above_the_conduction_band_bottom_eV": {"300 K": [-0.14, -0.08, -0.02, 0.07], "600 K": [-0.34, -0.22, -0.1, 0.05], "900 K": [-0.55, -0.37, -0.19, 0.01]}, "conductivity_mass_in_electron_masses": {"300 K": [1.4, 1.4, 1.4, 1.5], "600 K": [1.6, 1.6, 1.6, 1.7], "900 K": [1.8, 1.8, 1.8, 2.0]}, "seebeck_mass_in_electron_masses": {"300 K": [4.1, 4.1, 4.1, 3.7], "600 K": [3.6, 3.6, 3.6, 3.3], "900 K": [3.2, 3.2, 3.1, 3.0]}, "highest_power_factor_over_relaxation_time_1e10_W_per_m_K2_s": {"300 K": 23, "600 K": 43, "900 K": 52}, "doping_at_that_power_factor_per_cm3": {"300 K": 5e+20, "600 K": 8e+20, "900 K": 1e+21}, "seebeck_coefficient_at_that_power_factor_microvolt_per_K": {"300 K": -158, "600 K": -175, "900 K": -191}, "gap_of_these_bands_eV": 2.01}, "ground_state": {"method": "r²SCAN", "program": "dft", "energy_above_hull_meV_per_atom": 40, "magnetic_order": "none"}, "notes_on_the_results": {"notes": ["The bands have a gap of 2.01 eV, against a gap of 2.03 eV without spin–orbit coupling.", "Within 0.3 eV of their bottom, the conduction bands have minima at a point near k = (0.15, 0.38, 0.99) (6 valleys). Here k is in the reciprocal axes of the conventional cell. Valleys with a barrier of under 15 meV between them count as one.", "The highest power factor is sought among the dopings of 10¹⁷ to 10²¹ per cm³ that give the coefficient the carriers' own sign, and leave the Fermi level within 0.5 eV of the gap. At 900 K it is still rising at one of those limits."]}, "run_times": {"this_property": ["r²SCAN+SOC single point with band energies, 2 runs (10 atoms, 98 k-points): 7 s (bands at 60 k-points) and 15 s (bands at 237 k-points) on 16 vCPUs (AMD EPYC).", "BoltzTraP2, band interpolation and Boltzmann transport (10 atoms, 9 bands, 257 irreducible k-points): 6 s on 4 vCPUs (AMD EPYC).", "BoltzTraP2, band interpolation and search for valleys (10 atoms, 9 bands, 257 irreducible k-points): 2 s on 4 vCPUs (AMD EPYC).", "Together these used 6.4 vCPU-minutes."]}}